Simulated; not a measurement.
{"material": "amorphous SiO₂/largely crystalline HfO₂ with an oxide layer of 75% Ac and 25% Pb", "family": "dipole layers between amorphous silica and largely crystalline hafnia", "design": {"dopant": "Pb", "codopant": "Ac", "share": 75}, "added_cations_1e14_per_cm2": {"Ac": 5.44, "Pb": 1.81}, "method": "Learned potentials made this structure. NEP89 quenched the two films, and PET-MAD relaxed them, and then, with every mass set to 25 u, melted the middle of the stack at 5000 K, held it at 3200 K for 4.5 ps, cooled it to 1400 K in 9 ps and then to 100 K, and relaxed it. r²SCAN at 500 eV (PAW, Γ point, dipole correction) then relaxed it for up to 12 steps, towards 0.12 eV/Å. Atoms tagged 0 stayed where the potentials put them, and those tagged 2 moved as one body. The undoped stacks' and crystalline oxides' values were calculated beforehand in the DFT code, with the same PAW files. A threshold shift is the vacuum step of a blank, which is the same stack with a layer of HfO₂, less this stack's.", "check_against_measurements": "This method missed its check: for six elements, differences between mean shifts were 0.32 V off, where 0.25 was allowed and predicting no change gives 0.44. That supports a large change's direction, and not its size. The other quantities are unchecked. No measured shift was compared for Ac. No measured shift was compared for Pb.", "limits": "There is no silicon channel, gate metal or fixed charge, and the layer was put at the interface by hand. The potentials have no explicit long-range electrostatics. PET-MAD's energies favour large dipoles more than r²SCAN's do, so it probably exaggerates differences between layers. The slab's free faces can set its gap. The melt's height is fixed by an assumed volume for each oxide, which the added thickness mostly repeats.", "note": "This is one small glass. Its step scatters from glass to glass by 0.6 to 1.2 V, depending on the layer, so only the mean of many is a prediction. A state's shares are as the DFT code divides it among the atoms, and another division would give other shares.", "zero_of_the_shifts": "The blank only adds HfO₂ to HfO₂, which should shift nothing, yet its vacuum step lies 0.26 ± 0.05 V from that of the stack with no layer, for an unknown cause. So the zero of these shifts is unsure by about that much, and those from the blank were mostly more negative than the measured ones.", "threshold_shift_of_all_cells_V": {"mean": -0.815, "standard_error": 0.072, "cells": 127, "mean_from_the_stack_with_no_layer": -0.549}, "r2SCAN": {"vacuum_step_hafnia_less_silica_eV": -0.737, "slab_gap_eV": 4.137, "highest_filled_state_shares": {"O": 0.94, "Si": 0.0, "Hf": 0.05, "Ac": 0.0, "Pb": 0.0}, "lowest_empty_state_shares": {"O": 0.43, "Si": 0.0, "Hf": 0.27, "Ac": 0.03, "Pb": 0.28}, "threshold_shift_V": -1.121, "largest_force_left_eV_per_angstrom": 0.751, "dopants": {"Ac": {"effective_coordination_number": 6.42, "oxygen_bond_angstrom": 2.584, "share_of_its_oxygens_on_Si": 0.59, "share_of_its_oxygens_on_Hf": 0.55}, "Pb": {"effective_coordination_number": 3.37, "oxygen_bond_angstrom": 2.333, "share_of_its_oxygens_on_Si": 0.43, "share_of_its_oxygens_on_Hf": 0.57}}, "Si_O_Si_bridges": 41, "oxygens_on_one_Si": 14, "O_O_bonds": 0}, "structure_from_the_learned_potentials": {"cell_angstrom": [10.5, 10.5, 30.0], "elements": "O O Si O Si O O O O O Si Si O O O O O O O Si O O Si O O O O O Si O O O O Si O Si O Si O O Si O O O Si O O O Si O Si Si Si Si Si O O O O O O O O O Si Si Si Si O Si O Si Hf O O O Hf Hf O O O O O O Hf Hf O O O O O O O O O O O O O O O Hf Hf O O Hf Hf O O Hf Hf O O O Hf O O Hf Hf Hf O Hf O O O O O Hf O O Hf Hf O Hf O O O O Hf Hf O O Hf Hf Ac O O Ac O Ac O O O Pb Ac O O Ac O O Pb Ac O", "tags": "0001001101111000001110110011010100000101011001001011111111001111100000001122122121212221211112212222221121111222212211221121211222112111121211121111111111111111111", "positions_angstrom": [[3.497, 2.172, 6.411], [4.709, 10.22, 8.738], [0.591, 2.062, 8.772], [7.288, 2.422, 9.639], [2.102, 1.363, 6.421], [1.678, 7.81, 5.313], [0.966, 1.786, 10.323], [2.628, 3.747, 15.041], [9.574, 1.588, 8.429], [8.708, 0.581, 10.698], [6.213, 4.995, 10.128], [1.421, 5.39, 10.886], [5.39, 3.659, 10.785], [1.025, 2.388, 5.755], [9.637, 4.157, 6.504], [4.038, 8.484, 5.965], [7.383, 0.137, 8.38], [5.687, 0.768, 6.571], [2.256, 6.057, 12.122], [5.719, 2.256, 10.034], [0.043, 6.164, 10.404], [10.448, 8.305, 9.046], [4.807, 9.927, 10.364], [7.569, 5.122, 10.901], [1.365, 6.654, 7.693], [8.922, 6.267, 8.124], [4.974, 6.082, 10.459], [2.422, 7.719, 9.948], [2.509, 8.99, 6.071], [8.357, 7.807, 10.375], [2.26, 10.498, 5.546], [3.665, 9.662, 11.461], [4.19, 7.248, 8.341], [8.236, 1.189, 9.248], [9.948, 6.637, 5.778], [6.011, 10.142, 7.712], [7.526, 5.428, 6.084], [3.613, 6.531, 9.651], [5.747, 3.474, 6.485], [7.248, 9.649, 12.287], [4.978, 2.168, 7.025], [10.151, 1.36, 15.501], [0.446, 1.994, 12.94], [4.911, 2.234, 8.668], [9.001, 5.64, 6.632], [7.556, 6.855, 15.195], [5.216, 6.1, 6.445], [1.629, 1.094, 7.969], [1.427, 2.466, 11.732], [0.963, 3.523, 8.132], [6.7, 6.397, 13.899], [9.474, 7.04, 9.472], [8.124, 0.524, 12.23], [3.576, 2.508, 15.633], [7.171, 8.28, 11.386], [2.619, 5.234, 9.742], [5.087, 6.661, 14.038], [2.958, 2.369, 12.187], [6.573, 4.87, 8.538], [2.074, 9.091, 7.623], [7.31, 1.816, 12.693], [5.889, 8.689, 10.458], [9.236, 0.132, 13.364], [5.416, 0.907, 10.892], [0.055, 0.855, 14.018], [6.244, 4.941, 6.931], [4.938, 7.596, 6.973], [1.471, 7.997, 8.619], [6.199, 8.6, 7.245], [1.042, 6.544, 6.094], [1.518, 5.007, 5.81], [0.704, 3.779, 6.53], [9.774, 6.652, 15.636], [2.945, 7.828, 20.048], [6.269, 6.741, 22.872], [9.769, 4.218, 22.682], [6.277, 9.735, 20.408], [8.019, 5.626, 23.164], [8.014, 9.505, 24.618], [3.067, 2.578, 19.794], [6.269, 4.217, 22.68], [0.703, 2.967, 20.586], [2.768, 6.741, 22.874], [8.026, 5.538, 20.99], [4.518, 5.627, 23.164], [1.017, 0.378, 23.15], [8.022, 7.066, 24.684], [6.332, 2.928, 19.08], [9.768, 1.498, 22.864], [8.102, 2.941, 20.902], [5.982, 5.529, 18.792], [3.066, 0.984, 15.593], [0.902, 5.451, 21.029], [4.516, 9.506, 24.622], [4.518, 7.066, 24.687], [9.131, 3.715, 18.681], [6.266, 9.469, 22.669], [4.517, 4.252, 24.633], [9.769, 6.744, 22.862], [4.516, 1.81, 24.679], [9.769, 9.472, 22.667], [6.269, 8.216, 24.255], [2.486, 4.819, 16.913], [3.105, 8.56, 14.65], [2.768, 9.467, 22.668], [8.031, 1.786, 19.253], [1.359, 1.756, 19.171], [1.055, 0.132, 20.957], [1.216, 3.119, 17.547], [1.017, 5.626, 23.163], [9.769, 8.214, 24.249], [1.019, 4.252, 24.635], [1.018, 1.81, 24.681], [7.001, 10.484, 18.647], [2.768, 8.215, 24.255], [2.767, 1.493, 22.863], [1.101, 6.165, 16.434], [9.75, 2.98, 16.875], [9.768, 2.96, 24.262], [6.268, 2.959, 24.26], [9.728, 8.515, 16.491], [4.341, 6.852, 18.904], [8.017, 4.252, 24.637], [4.267, 5.896, 16.576], [2.766, 4.217, 22.679], [4.496, 5.188, 20.987], [5.79, 9.434, 15.302], [4.516, 0.377, 23.148], [1.013, 7.065, 24.684], [6.268, 1.494, 22.866], [6.403, 4.4, 20.477], [2.821, 9.67, 20.479], [8.018, 1.81, 24.683], [2.596, 4.296, 20.578], [3.873, 8.277, 17.466], [8.08, 0.163, 20.945], [9.217, 4.618, 15.934], [1.017, 9.505, 24.621], [4.606, 7.828, 15.659], [8.018, 0.38, 23.149], [5.749, 8.023, 19.802], [6.68, 4.772, 13.726], [9.675, 4.289, 20.6], [2.768, 2.959, 24.258], [4.109, 4.422, 13.069], [2.257, 10.456, 18.676], [4.032, 3.161, 17.034], [4.524, 0.31, 13.595], [1.155, 10.197, 14.098], [1.501, 8.264, 12.688], [7.89, 2.053, 16.984], [7.084, 7.162, 12.524], [4.864, 2.534, 14.584], [8.428, 3.904, 12.588], [6.279, 4.094, 16.919], [4.557, 0.088, 20.931], [0.914, 3.987, 11.452], [7.899, 10.146, 16.36], [9.914, 1.11, 18.535], [10.404, 7.104, 13.896], [9.821, 9.258, 20.429], [1.71, 9.52, 16.53], [2.86, 5.33, 18.824]]}, "structure_after_r2SCAN": {"cell_angstrom": [10.5, 10.5, 30.0], "elements": "O O Si O Si O O O O O Si Si O O O O O O O Si O O Si O O O O O Si O O O O Si O Si O Si O O Si O O O Si O O O Si O Si Si Si Si Si O O O O O O O O O Si Si Si Si O Si O Si Hf O O O Hf Hf O O O O O O Hf Hf O O O O O O O O O O O O O O O Hf Hf O O Hf Hf O O Hf Hf O O O Hf O O Hf Hf Hf O Hf O O O O O Hf O O Hf Hf O Hf O O O O Hf Hf O O Hf Hf Ac O O Ac O Ac O O O Pb Ac O O Ac O O Pb Ac O", "tags": "0001001101111000001110110011010100000101011001001011111111001111100000001122122121212221211112212222221121111222212211221121211222112111121211121111111111111111111", "positions_angstrom": [[3.497, 2.172, 6.411], [4.709, 10.22, 8.738], [0.591, 2.062, 8.772], [7.293, 2.448, 9.569], [2.102, 1.363, 6.421], [1.678, 7.81, 5.313], [0.993, 1.845, 10.313], [2.302, 4.043, 14.83], [9.574, 1.588, 8.429], [8.723, 0.703, 10.739], [6.2, 5.029, 10.124], [1.305, 5.532, 10.922], [5.397, 3.701, 10.764], [1.025, 2.388, 5.755], [9.637, 4.157, 6.504], [4.038, 8.484, 5.965], [7.383, 0.137, 8.38], [5.687, 0.768, 6.571], [2.039, 6.284, 12.151], [5.741, 2.306, 10.022], [-0.079, 6.221, 10.397], [10.448, 8.305, 9.046], [4.757, 9.997, 10.361], [7.568, 5.192, 10.862], [1.365, 6.654, 7.693], [8.922, 6.267, 8.124], [4.955, 6.113, 10.452], [2.436, 7.786, 9.932], [2.509, 8.99, 6.071], [8.238, 7.948, 10.146], [2.26, 10.498, 5.546], [3.533, 9.88, 11.364], [4.19, 7.248, 8.341], [8.236, 1.189, 9.248], [9.948, 6.637, 5.778], [6.011, 10.142, 7.712], [7.526, 5.428, 6.084], [3.594, 6.579, 9.666], [5.747, 3.474, 6.485], [7.242, 9.764, 12.186], [4.978, 2.168, 7.025], [9.985, 1.943, 15.388], [0.33, 2.114, 12.818], [4.911, 2.234, 8.668], [9.001, 5.64, 6.632], [7.102, 7.273, 15.084], [5.216, 6.1, 6.445], [1.629, 1.094, 7.969], [1.386, 2.607, 11.7], [0.963, 3.523, 8.132], [6.588, 6.72, 13.644], [9.413, 7.095, 9.444], [8.006, 0.691, 12.23], [3.319, 2.932, 15.55], [7.181, 8.41, 11.289], [2.561, 5.325, 9.829], [5.06, 7.247, 13.37], [2.904, 2.543, 12.179], [6.573, 4.87, 8.538], [2.074, 9.091, 7.623], [7.109, 1.973, 12.589], [5.782, 8.722, 10.513], [8.997, 0.454, 13.516], [5.43, 0.951, 10.851], [-0.095, 1.144, 14.037], [6.244, 4.941, 6.931], [4.938, 7.596, 6.973], [1.471, 7.997, 8.619], [6.199, 8.6, 7.245], [1.042, 6.544, 6.094], [1.518, 5.007, 5.81], [0.704, 3.779, 6.53], [9.629, 7.256, 15.35], [2.596, 8.801, 19.541], [6.048, 7.811, 22.467], [9.548, 5.288, 22.277], [6.04, 10.722, 20.085], [7.798, 6.696, 22.759], [7.794, 10.575, 24.213], [2.87, 3.474, 19.619], [6.048, 5.287, 22.275], [0.502, 4.019, 20.143], [2.548, 7.811, 22.468], [7.805, 6.556, 20.568], [4.297, 6.697, 22.759], [0.796, 1.448, 22.745], [7.801, 8.136, 24.279], [6.059, 3.772, 18.838], [9.547, 2.568, 22.459], [7.916, 3.974, 20.549], [5.774, 6.392, 18.377], [2.926, 1.38, 15.486], [0.67, 6.488, 20.61], [4.295, 10.576, 24.217], [4.298, 8.136, 24.282], [8.892, 4.629, 18.274], [6.045, 10.539, 22.263], [4.296, 5.322, 24.228], [9.548, 7.814, 22.457], [4.295, 2.88, 24.274], [9.548, 10.542, 22.261], [6.048, 9.286, 23.85], [2.34, 5.467, 16.469], [3.224, 9.067, 14.378], [2.548, 10.537, 22.263], [7.792, 2.706, 18.94], [1.24, 2.653, 18.844], [0.897, 1.177, 20.584], [0.971, 3.937, 17.267], [0.796, 6.696, 22.758], [9.548, 9.284, 23.844], [0.798, 5.322, 24.23], [0.797, 2.88, 24.276], [6.813, 11.335, 18.359], [2.548, 9.285, 23.85], [2.547, 2.563, 22.458], [1.012, 6.93, 16.022], [9.572, 3.688, 16.551], [9.548, 4.03, 23.857], [6.047, 4.029, 23.855], [9.547, 9.044, 16.292], [4.201, 7.66, 18.888], [7.796, 5.322, 24.231], [4.056, 6.127, 15.516], [2.546, 5.287, 22.274], [4.271, 6.286, 20.574], [5.807, 9.954, 15.054], [4.296, 1.447, 22.743], [0.793, 8.135, 24.279], [6.047, 2.564, 22.461], [6.222, 5.34, 20.094], [2.614, 10.611, 20.122], [7.797, 2.88, 24.278], [2.312, 5.256, 20.177], [3.968, 8.517, 17.05], [7.817, 1.232, 20.608], [9.152, 5.205, 15.428], [0.796, 10.575, 24.216], [4.769, 8.208, 15.23], [7.797, 1.45, 22.744], [5.491, 8.946, 19.706], [6.497, 5.09, 13.663], [9.456, 5.303, 20.163], [2.547, 4.029, 23.853], [3.922, 4.839, 13.072], [2.096, 11.343, 18.324], [3.676, 3.703, 16.924], [4.467, 0.8, 13.477], [0.929, 10.429, 14.205], [1.539, 8.647, 12.578], [7.72, 2.814, 16.732], [7.382, 7.265, 12.374], [4.713, 3.044, 14.63], [8.323, 4.092, 12.652], [5.967, 4.67, 16.522], [4.327, 1.094, 20.529], [0.831, 4.1, 11.414], [7.831, 10.792, 16.133], [9.71, 1.963, 18.431], [10.129, 7.691, 13.602], [9.605, 10.435, 19.897], [1.751, 9.729, 16.448], [2.742, 6.142, 18.359]]}, "run_times": ["melt and quench of 2 cells with the learned potential PET-MAD, 64 runs (163 atoms): 2,033 to 6,212 s each on 4 vCPUs (AMD EPYC, Intel Xeon).", "r²SCAN relaxation, 128 runs (163 atoms): 341 to 1,994 s each on 16 vCPUs (AMD EPYC, Intel Xeon).", "HSE06 single point, 4 runs (163 atoms): 802 to 1,280 s each on 16 vCPUs (AMD EPYC, Intel Xeon)."]}